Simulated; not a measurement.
{"formula": "Sc6CoPt5", "space_group": "Cmmm", "property": "Bader charges", "method": {"name": "r²SCAN, with Bader's analysis of the density", "program": "our DFT code", "known_error": "In our tests on over 100 crystals, our DFT code's and VASP's mean charges of an element differed by 0.01 e in the median, and by about 0.3 e at most, in perchlorates, where our DFT code's match a calculation with all the electrons."}, "notes": ["Sites are numbered by element in the order of the structure's list, and are given only where an element's atoms differ by 0.05 e or more.", "A Bader charge is not an oxidation state: in a salt it's usually smaller, and in an alloy it also counts how the atoms share the space.", "Our own script averages the atoms' charges, and gives any maximum of the density on a bond between two like atoms of a non-metal or metalloid to those atoms.", "Electrons between the atoms, as in an electride, count as an atom's unless the density has a maximum there.", "The values leave out spin–orbit coupling.", "The remaining notes are on the crystal's structure and ground state.", "r²SCAN puts the magnetic metals Cr, Fe and Co too low in energy beside many of their compounds, so one that has been made can seem unstable, most of all where that element is among its competing phases.", "r²SCAN can give a metal moments that are too large, or that the real one lacks, and can choose the wrong order."], "values": {"mean_charges_e": {"Sc": 1.65, "Co": -0.85, "Pt": -1.81}, "charges_of_unlike_sites_e": {"Pt1": -1.93, "Pt2": -1.93, "Pt3": -1.62}, "mean_basin_volumes_Å3": {"Sc": 10.2, "Co": 18.8, "Pt": 25.9}}, "structure": {"cell": {"a": 4.617, "b": 13.871, "c": 6.533}, "sites": [["Sc", "4k", 0, 0, 0.2478], ["Sc", "8n", 0, 0.335, 0.2484], ["Co", "2b", 0.5, 0, 0], ["Pt", "2c", 0.5, 0, 0.5], ["Pt", "4i", 0, 0.1634, 0], ["Pt", "4j", 0, 0.1704, 0.5]], "relaxed_in": "r²SCAN", "starting_structure": "a calculated one from the Alexandria database"}, "ground_state": {"method": "r²SCAN", "program": "our DFT code", "energy_above_hull_meV_per_atom": 3, "magnetic_order": "antiferromagnetic"}, "run_times": {"this_property": ["Our DFT code, r²SCAN single point with Bader charges (24 atoms, 216 k-points, spin-polarised): 74 s on 16 vCPUs (AMD EPYC)."]}}